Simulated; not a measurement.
{"formula": "ZrO2", "space_group": "Pca2_1", "property": "band gap's change with temperature", "method": {"name": "the non-adiabatic theory of Allen, Heine and Cardona, with r²SCAN's electrons and harmonic phonons from displaced atoms in a supercell, and a learned potential's thermal expansion", "program": "VASP 6.6.1, with our DFT code for the Born charges, the electronic permittivity and the expansion's effect on the gap; UPET 0.3.1 for the learned potentials; phonopy 4.13.0 to test the phonons; and our own scripts for the force constants, the longest polar waves, Fröhlich's estimate and the expansion", "known_error": "In our tests on tetrahedral group IV, III–V and II–VI semiconductors, 12 slopes near 300 K were typically 12% off measurement, mostly too gentle, and 15 zero-point shifts 40% off (most against the values in Miglio et al., arXiv:2011.12765), mostly too large in size, but other crystals may err far more: in LiH the method missed nearly all of the gap's measured fall from 0 to 300 K."}, "notes": ["Each shift, and each change of the cell, is from the static crystal, whose atoms are at rest. A band edge's shift is positive upward in energy. The edges' wave vectors are the ground state's, and a real or warm crystal may order its valleys otherwise. Excitons, spin–orbit coupling and the phonons' anharmonicity are left out.", "The thermal expansion is by the quasi-harmonic approximation to first order, in the learned potential PET-OMAD, on a structure that the potential relaxed and DFT didn't. Its strains are put on the cell that is given, and DFT gives their effect on the gap.", "Such potentials' expansions are typically 10 to 20% off measurement, and sometimes far more, and they often err on which axis expands more.", "The phonons were calculated in one supercell, of 48 atoms and with one wave vector for its electrons, and interpolated to a mesh of 14×14×16, with a correction for longer polar waves.", "A broadening of the levels by 20 meV leaves the polar phonons' part of the slope unsure by about 20%, and usually too steep.", "The interpolation has the atoms' dipoles but not their quadrupoles, which overstates the piezoelectric coupling to sound, and can steepen the gap's fall by a few hundredths of a meV/K.", "Fröhlich's binding, αħω, is what the field of the polar phonons alone would give a carrier at its band edge, and is only for comparison. Its mass is the square of the mean of √m over directions and over the edge's bands, a polar phonon's energy from the edge.", "A band edge's k is in the reciprocal vectors of the cell that is given.", "The gap at 300 K is the ground state's gap plus the shift, so it has that gap's error.", "The remaining notes are on the crystal's structure and ground state.", "The gap in r²SCAN is typically 20 to 30% too narrow, by our tests."], "caution": "Some of these results are doubtful; see the notes after them.", "values": {"slope_at_300_K_meV_per_K": -0.68, "zero_point_shift_meV": -539, "shift_at_300_K_meV": -641, "change_from_0_to_300_K_meV": -102, "band_gap_at_300_K_in_r²SCAN_eV": 3.76, "by_vibrations_at_a_fixed_lattice": {"slope_at_300_K_meV_per_K": -0.65, "zero_point_shift_meV": -525, "shift_at_300_K_meV": -623}, "by_thermal_expansion": {"slope_at_300_K_meV_per_K": -0.03, "zero_point_shift_meV": -14, "shift_at_300_K_meV": -18}, "valence_edge_at_a_fixed_lattice": {"at": "Γ", "slope_at_300_K_meV_per_K": 0.35, "zero_point_shift_meV": 263, "shift_at_300_K_meV": 315}, "conduction_edge_at_a_fixed_lattice": {"at": "a point near k = (0.27, 0.44, 0.39)", "slope_at_300_K_meV_per_K": -0.3, "zero_point_shift_meV": -263, "shift_at_300_K_meV": -309}, "frohlich_coupling": {"hole": 3.3, "electron": 4.0}, "frohlich_binding_meV": {"hole": 257, "electron": 317}, "frohlich_mass_m_e": {"hole": 2.4, "electron": 3.6}, "mean_electronic_permittivity": 5.0, "mean_static_permittivity": 25.7, "mean_polar_phonon_meV": 78, "mean_phonon_meV": 46, "rms_displacement_along_one_axis_pm": {"O": {"0 K": 5.3, "300 K": 7.2}, "Zr": {"0 K": 3.2, "300 K": 5.7}}, "volume_change_in_a_learned_potential_percent": {"0 K": 0.56, "300 K": 0.79}, "axes_change_at_300_K_in_a_learned_potential_percent": {"a": 0.32, "b": 0.3, "c": 0.17}}, "measured": ["Measured on ZrO2 (phase not stated): band gap 5.8 eV (indirect).", "Measured on ZrO2 (P21/c): band gap 5.5 eV.", "Measured on ZrO2 (phase not stated): electronic permittivity 4.8 (refractive index squared).", "Measured on ZrO2 (phase not stated): electronic permittivity 4.8 (from refractive index squared).", "Measured on ZrO2 (phase not stated): static permittivity 25.", "Measured on ZrO2 (phase not stated): static permittivity 24 (approximate, gate dielectric)."], "structure": {"cell": {"a": 5.287, "b": 5.073, "c": 5.098}, "sites": [["Zr", "4a", 0.0306, 0.2335, 0], ["O", "4a", 0.1341, 0.4322, 0.3584], ["O", "4a", 0.2294, 0.9636, 0.7512]], "relaxed_in": "r²SCAN", "starting_structure": "a calculated one from the Materials Project"}, "ground_state": {"method": "r²SCAN", "program": "our DFT code", "energy_above_hull_meV_per_atom": 17, "band_gap_eV": 4.4, "magnetic_order": "none"}, "notes_on_the_results": {"notes": ["A second learned potential, PET-MAD, gives its own expansion, likewise of a structure that it relaxed, which moves the gap by −18 meV at 0 K and −26 meV at 300 K, with a slope of −0.048 meV/K.", "Halving that mesh moves the shifts at 0 and 300 K by 3 and 6 meV, and the slope by 0.03 meV/K.", "Another valley lies close to the conduction edge, and may shift differently.", "In VASP's runs for the vibrations, the gap between the wave vectors of the ground state's edges is 4.39 eV before any shift.", "The remaining notes are on the crystal's structure and ground state.", "The crystal lies 17 meV per atom above another structure of this formula, a measured one (COD 2300296) in space group P2_1/c."]}, "run_times": {"this_property": ["Our DFT code, r²SCAN single point, 8 runs (12 atoms): from 6 s (72 k-points) to 34 s (300 k-points) on 4 vCPUs, summing to 3.1 min.", "Our DFT code, r²SCAN DFPT permittivity and Born charges with their ground state (12 atoms, 72 k-points, 288-point k-mesh for the field's response in a reduced basis): 39 s on 16 vCPUs (AMD EPYC).", "The learned potential PET-OMAD, relaxation, and quasi-harmonic phonons in supercells (12-atom unit cell): 98 s on 4 vCPUs (Intel Xeon).", "Our DFT code, r²SCAN single point with band energies, 10 runs (12 atoms, 72 k-points): from 9 s (bands at 4 k-points) to 22 s (bands at 38 k-points) on 4 vCPUs, summing to 3.0 min.", "The learned potential PET-MAD, relaxation, and quasi-harmonic phonons in supercells (12-atom unit cell): 1.9 min on 4 vCPUs (Intel Xeon)."]}}